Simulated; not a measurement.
{"formula": "PdBi2", "space_group": "I4/mmm", "property": "shifts of the vibrations at Γ with pressure", "method": {"name": "harmonic modes at Γ, from force constants by displacements in r²SCAN+rVV10, in cells with 2% less and more volume, with the shape and atoms relaxed", "program": "The DFT code, with our own scripts for the modes and their slopes", "known_error": "In our only test on a metal, Sb, the slope was nearly twice the measured one, while in 14 insulators without moments, half of 62 measured slopes, all under 10 cm⁻¹ per GPa, were met within 0.4."}, "notes": ["A Grüneisen parameter is −d ln ν/d ln V, and a slope is that times the frequency over the bulk modulus, both at zero pressure and 0 K.", "Under 50 cm⁻¹ neither a Grüneisen parameter nor a slope counts as a value, since a small error in the forces can change them much.", "In our tests, two codes' Grüneisen parameters differed by up to 0.15 for lines above 170 cm⁻¹, and mostly by up to 0.4 for those from 90 to 150, and none under 90 was compared. For a line near 90 cm⁻¹ that pressure softens fast, they were −5.9 and −4.4.", "In our tests on 20 non-magnetic metals in r²SCAN, 1.5 times the k-points along each axis changed the highest line's Grüneisen parameter by 3% or less in 18, and by 10 and 14% in the other two.", "The k-points can move a metal's low modes far: in our tests a denser mesh raised one by half in one metal, and made a large imaginary one real in another.", "The vibrations are calculated without spin–orbit coupling, which can shift them with such heavy atoms.", "The remaining notes are on the crystal's structure and ground state.", "A real form can lie above another if it is made at high pressure or temperature. DFT can also misrank two forms, as r²SCAN puts rutile above anatase, and hcp Co above bcc."], "caution": "Some of these results are doubtful; see the notes after them.", "structure": {"cell": {"a": 3.366, "c": 13.033}, "sites": [["Pd", "2a", 0, 0, 0], ["Bi", "4e", 0, 0, 0.3652]], "relaxed_in": "r²SCAN+rVV10", "starting_structure": "a measured one from the Crystallography Open Database"}, "values": {"highest_mode_slope_cm-1_per_GPa": 3.2, "highest_mode_gruneisen_parameter": 1.9, "least_gruneisen_parameter_of_modes_from_50_cm-1": 1.5, "modes": [{"frequency_cm-1": 38, "symmetry": "Eg", "allowed_in": "Raman", "gruneisen_parameter": null, "slope_cm-1_per_GPa": null, "kinetic_energy_and_motion": "Bi 100%"}, {"frequency_cm-1": 80, "symmetry": "Eu", "allowed_in": "infrared", "gruneisen_parameter": 2.3, "slope_cm-1_per_GPa": 3.1, "kinetic_energy_and_motion": "Pd 80%, Bi 20%; stretches Pd–Bi"}, {"frequency_cm-1": 96, "symmetry": "A1g", "allowed_in": "Raman", "gruneisen_parameter": 1.5, "slope_cm-1_per_GPa": 2.4, "kinetic_energy_and_motion": "Bi 100%"}, {"frequency_cm-1": 101, "symmetry": "A2u", "allowed_in": "infrared", "gruneisen_parameter": 1.9, "slope_cm-1_per_GPa": 3.2, "kinetic_energy_and_motion": "Pd 80%, Bi 20%; stretches Pd–Bi"}], "bulk_modulus_GPa": 60, "percent_change_of_axes_for_1_percent_of_volume": {"a": 0.19, "c": 0.62}}, "ground_state": {"method": "r²SCAN+rVV10", "program": "dft", "energy_above_hull_meV_per_atom": 49, "magnetic_order": "none"}, "notes_on_the_results": {"notes": ["If it's really a metal, free electrons largely hide the infrared lines.", "A separate calculation of its harmonic spectrum, by frozen waves, found no imaginary mode at its own wavevectors.", "The remaining notes are on the crystal's structure and ground state.", "The crystal lies 49 meV per atom above another structure of this formula, one from Alexandria in space group Fm-3m."]}, "run_times": {"this_property": ["r²SCAN+rVV10 relaxation in a fixed cell, 5 runs (3 atoms, 3,087 k-points): from 6 s (1 step) to 13 s (3 steps) on 16 vCPUs (Intel Xeon), summing to 43 s.", "r²SCAN+rVV10 finite-difference Γ-point phonons with their ground state, 3 runs (3 atoms, 3,087 k-points): 76 to 88 s each on 16 vCPUs (Intel Xeon), summing to 4.1 min.", "Together these used 77 vCPU-minutes."]}}